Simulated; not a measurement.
{"formula": "Cu4AuZn3", "space_group": "Pmma", "property": "relaxed structure and formation energy", "method": {"name": "r²SCAN", "program": "dft", "known_error": "On alloys and other crystals with few anions or none in our tests, it missed measured formation enthalpies by 0.05 eV per atom and volumes by 1.5% on average. Its competing phases and elements may have used any of our builds. Put on one zero, their energies agreed within 0.13 meV per atom in nine of ten, but about one magnetic run in fifty ended in another state."}, "notes": ["A learned potential took the relaxation's first steps, and DFT finished it. No distortion of lower symmetry was looked for, except any that an order of spins or orbitals brings, so the crystal may be unstable against one.", "The values with spin–orbit coupling rest on a further run, with no atom moved. All the others leave it out.", "The hull is built from a list of measured and predicted phases of these elements, in the same method. Most of those were relaxed by a learned potential and then loosely by DFT, which in a few left the potential's cell as it was.", "In our tests the cohesive energies of 22 transition metals missed by 0.4 eV per atom on average, and a compound carries its elements' errors in proportion.", "The states at the Fermi level are averaged over about 0.1 eV.", "A label such as Cu1 counts that element's sites, in the structure's order.", "The formation energy is relative to fcc Cu, fcc Au and hcp Zn.", "Our list of phases has no other structure of this formula, so none was compared."], "values": {"formation_energy_eV_per_atom": -0.105, "energy_above_hull_meV_per_atom": 19, "cohesive_energy_eV_per_atom": 3.03, "band_gap_eV": 0.0, "states_at_fermi_level_per_eV_per_atom": 0.26, "unenhanced_sommerfeld_coefficient_mJ_per_K2_per_mol_of_atoms": 0.62, "density_g_per_cm3": 10.31, "volume_Å3_per_atom": 13.03, "magnetic_order": "none", "formation_energy_with_spin_orbit_eV_per_atom": -0.11, "band_gap_with_spin_orbit_eV": 0.0, "states_at_fermi_level_with_spin_orbit_per_eV_per_atom": 0.27, "dimensions_of_bonding": 3, "is_polar": false, "nearest_neighbours_Å": {"Cu–Zn": 2.54, "Cu–Au": 2.64}, "neighbours": {"Cu1": "6 Zn (4 at 2.57 and 2 at 2.64 Å), 4 Cu (1 at 2.61, 2 at 2.66 and 1 at 2.89 Å) and 2 Au at 2.64 Å [cuboctahedron]", "Cu2": "6 Zn at 2.54 to 2.73 Å, 4 Cu (1 at 2.61, 2 at 2.66 and 1 at 2.89 Å) and 2 Au at 2.66 Å [anticuboctahedron]", "Au": "8 Cu (4 at 2.64 and 4 at 2.66 Å) and 4 Zn (2 at 2.72 and 2 at 2.75 Å) [cuboctahedron]", "Zn1": "8 Cu (4 at 2.57 and 4 at 2.59 Å), 2 Zn at 2.69 Å and 2 Au at 2.75 Å [cuboctahedron]", "Zn2": "8 Cu (2 at 2.56, 4 at 2.64 and 2 at 2.73 Å), 2 Au at 2.72 Å and 2 Zn at 2.75 Å [anticuboctahedron]", "Zn3": "8 Cu (2 at 2.54, 4 at 2.57 and 2 at 2.61 Å) and 4 Zn (2 at 2.69 and 2 at 2.75 Å) [anticuboctahedron]"}, "lowest_mixture_of_other_formulas": [{"formula": "Cu3Zn", "space_group": "Pm-3m", "share_of_atoms": 0.5, "formation_energy_eV_per_atom": -0.076, "structure_is_by_analogy": true}, {"formula": "CuAuZn2", "space_group": "I-4m2", "share_of_atoms": 0.5, "formation_energy_eV_per_atom": -0.172, "structure_is_from": "Alexandria"}], "energy_above_that_mixture_meV_per_atom": 19}, "structure": {"cell": {"a": 8.559, "b": 5.499, "c": 4.43}, "sites": [["Cu", "4g", 0, 0.2627, 0], ["Cu", "4k", 0.25, 0.2624, 0.3577], ["Au", "2c", 0, 0, 0.5], ["Zn", "2d", 0, 0.5, 0.5], ["Zn", "2e", 0.25, 0, 0.8799], ["Zn", "2f", 0.25, 0.5, 0.8668]], "relaxed_in": "r²SCAN", "before_relaxation": {"source": "a calculated one from the Alexandria database", "space_group": "Pmma", "cell": {"a": 8.754, "b": 5.394, "c": 4.61}, "sites": [["Cu", "4g", 0, 0.2586, 0], ["Cu", "4k", 0.25, 0.2587, 0.3338], ["Au", "2c", 0, 0, 0.5], ["Zn", "2d", 0, 0.5, 0.5], ["Zn", "2e", 0.25, 0, 0.8584], ["Zn", "2f", 0.25, 0.5, 0.8462]]}}, "notes_on_the_results": {"notes": ["The CuAuZn₂ in the mixture lies 15 meV per atom below a measured form, which is in space group Fm-3m (COD 1510118).", "No lower state came from starting with parallel spins."]}, "run_times": {"relaxation_and_ground_state": ["The learned potential PET-MAD, first guess at the structure, which DFT may not use (16 atoms): 17 s on 4 vCPUs (AMD EPYC).", "r²SCAN single point, 2 runs (16 atoms): 13 s (48 k-points, spin-polarised) and 13 s (180 k-points, light settings) on 4 vCPUs (AMD EPYC).", "r²SCAN single point, 3 runs (16 atoms): from 11 s (180 k-points, spin-polarised, light settings) to 14 s (450 k-points) on 16 vCPUs (AMD EPYC), summing to 36 s.", "r²SCAN relaxation, 2 runs (16 atoms): 19 s (180 k-points, 8 steps) and 20 s (450 k-points, 4 steps) on 16 vCPUs (AMD EPYC).", "r²SCAN single point with band energies (16 atoms, 224 k-points, bands at 210 k-points): 22 s on 16 vCPUs (AMD EPYC).", "r²SCAN single point with density of states (16 atoms, 108 k-points, 864-point k-mesh for the density of states): 15 s on 16 vCPUs (AMD EPYC).", "r²SCAN+SOC single point with density of states (16 atoms, 108 k-points, 864-point k-mesh for the density of states): 50 s on 16 vCPUs (AMD EPYC).", "Together these used 46 vCPU-minutes."]}}